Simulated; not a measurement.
{"formula": "LaYF6", "space_group": "P4_2/m", "property": "elastic stiffness", "method": {"name": "r²SCAN, from the stresses under small strains with the atoms relaxed, at 0 K", "program": "dft", "known_error": "In our tests of r²SCAN on semiconductors and insulators without moments, the bulk modulus was typically 6% from the measured one (167 crystals), and the shear modulus 4%, mostly too high (57)."}, "notes": ["The remaining notes are on the crystal's structure and ground state.", "The gap of a halide in r²SCAN is typically 25 to 35% too narrow, by our tests."], "caution": "Some of these results are doubtful; see the notes after them.", "values": {"bulk_modulus_GPa": null, "shear_modulus_GPa": null, "young_modulus_GPa": null, "poisson_ratio": null, "elastically_stable": null, "elastic_constants_GPa": null, "density_g_per_cm3": 4.87}, "structure": {"cell": {"a": 5.408, "c": 7.967}, "sites": [["La", "2a", 0, 0, 0], ["Y", "2f", 0.5, 0.5, 0.25], ["F", "4j", 0.3035, 0.3569, 0], ["F", "8k", 0.1773, 0.2735, 0.3122]], "relaxed_in": "r²SCAN", "starting_structure": "a calculated one from the Alexandria database"}, "ground_state": {"method": "r²SCAN", "program": "dft", "energy_above_hull_meV_per_atom": 92, "magnetic_order": "none"}, "notes_on_the_results": {"notes": ["A strain of about 1% moves atoms by up to 0.15 Å, too far for the stresses to be taken as linear in it, so there are no reliable elastic constants. The crystal is very soft along that motion, or unstable. Atoms of the site F2, counting that element's sites in the structure's order, move furthest, one of them roughly along [201], under the strain ε₃ = −1%, ε₄ = −1.5%, ε₆ = −1.5% (x along a and y in the plane of a and b).", "A linear fit to the stresses all the same gives, in GPa, C₁₁ = 72.4, C₁₂ = 41.9, C₁₃ = 31.1, C₃₃ = 133, C₄₄ = −16.0, C₆₆ = 69.8, C₁₆ = 3.3 (atoms relaxed under strains of about 1%, x along a and y in the plane of a and b). By those the crystal would be mechanically unstable, but such a fit can't show that it is. These numbers may be far off, and don't count as results."]}, "run_times": {"this_property": ["r²SCAN relaxation in a fixed cell for the elastic constants, 4 runs (16 atoms, 96 k-points, 5 steps): 14 to 20 s each on 16 vCPUs, summing to 68 s."]}}